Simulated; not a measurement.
{"formula": "Na2FeIrO6", "space_group": "Cm", "property": "altermagnetism and spin splitting", "method": {"name": "r²SCAN+U (U = 2.5 eV on Fe)", "program": "dft", "known_error": "Its classing of a given order agreed with a second analysis for all 137 antiferromagnets in our tests, so it is as sure as the calculated order and structure."}, "notes": ["These values belong to the calculated collinear order, which may well not be the real one, and another order would have others.", "The values leave out spin–orbit coupling.", "The remaining notes are on the crystal's structure and ground state.", "The magnetic orders were compared without spin–orbit coupling, which is strong on Ir, and can change which is lowest.", "r²SCAN+U can choose the wrong magnetic order, or give one to a crystal that really has none."], "caution": "The crystal's structure or ground state is in some doubt; see the notes after the results.", "structure": {"cell": {"a": 9.234, "b": 5.408, "c": 5.382, "beta": 125.43}, "sites": [["Na", "2a", 0, 0, 0], ["Na", "2a", 0.4991, 0, 0.4739], ["Fe", "2a", 0.247, 0, 0.7411], ["Ir", "2a", 0.7497, 0, 0.2354], ["O", "2a", 0.5074, 0, 0.9084], ["O", "2a", 0.9939, 0, 0.5694], ["O", "4b", 0.2066, 0.2537, 0.4334], ["O", "4b", 0.2976, 0.2559, 0.0404]], "relaxed_in": "r²SCAN+U (U = 2.5 eV on Fe)", "starting_structure": "a calculated one from the Alexandria database"}, "values": {"is_altermagnet": false, "largest_spin_moment_within_a_sphere_μB": 3.89}, "ground_state": {"method": "r²SCAN+U", "program": "dft", "energy_above_hull_meV_per_atom": 43, "magnetic_order": "antiferromagnetic", "kind_of_order_is_decided_in_this_method": false}, "notes_on_the_results": {"notes": ["In the calculated order, spins are opposed in all of the Fe–Ir pairs at 3.74 Å and in 2/3 at 3.78 Å. The real crystal's pattern can be another.", "It isn't an altermagnet, since a translation takes one spin's atoms to the other's, which makes the two spins' bands the same at every k-point. None of the orders that were searched is one.", "The remaining notes are on the crystal's structure and ground state.", "The crystal's relaxation began in space group R-3 with 10 atoms in the primitive cell, and didn't keep that symmetry.", "The magnetic order is undecided, since the lowest states are too close to rank with confidence.", "Against the structure on which the magnetic orders were first compared, the lowest one's relaxation shifts atoms by up to 0.30 Å.", "The crystal comes out as a metal with its U, which suits insulators: a U favours moments, and an order of charges or orbitals that would open a gap can be missed."]}}